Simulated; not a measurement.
{"formula": "Ge4SeS3", "space_group": "P-1", "property": "a dopant's or impurity's charge states, levels and formation energy", "of": {"defect": "Ca on Ge's site", "site": ["Ge", "2i", 0.3783, 0.2491, 0.8775]}, "series": ["Guests on Ge's site in Ge4SeS3 (P-1)", "Ca on Ge's site in different crystals"], "results": {"r²SCAN+rVV10": {"method": {"name": "r²SCAN+rVV10 supercell at one k-point, searched from several starting structures in PBEsol, corrected for its size, and set against HSE06's band edges, with the energies of the states that are stable or nearly so from a larger supercell of 144 atoms at four k-points", "program": "VASP 6.6.1 for the supercells and the alignment of the band edges, and our DFT code for the host's permittivities, gap in HSE06 and competing phases, with our own scripts for the search, the relaxations and the size correction", "known_error": "As it's run here, against 16 measured levels of s and p elements on a site (12 in Si or Ge), this method was 0.09 eV off on average, or 7% of the gap (34% at worst), where guessing mid-gap is 31% off. That passed our mark. It gave no value for 2 more. The tests of the method as it's run here weren't blind: the calculation, and our rules for which values count, were refined after results on those cases had been seen, though nothing was fitted to them. Formation energies were checked only for 8 interstitial 3d metals in Si, and were 0.43 eV (16%) from measured ones on average, and mostly too low.", "formation_energies": "They are VASP's, all lowered by 0.01 eV, which is our DFT code's difference from it on single points at a charge of 0, each with its own elements. That is because VASP's PAW files here are lighter."}, "values": {"host_band_gap_in_HSE06_eV": 1.62, "stable_charges": [0], "transition_levels": [], "formation_energy_with_fermi_level_at_valence_band_top_eV": {"0": 0.62}, "formation_energy_with_fermi_level_in_mid_gap_eV": 0.62, "growth_for_these_energies": {"favours_the_defect": "most", "chemical_potentials_from_elements_at_0_K_eV": {"Ca": -4.42, "Ge": 0.0}, "in_equilibrium_with": ["the phases into which the crystal would decompose, in its place", "elemental Ge", "solid GeS₂ from the Materials Project", "solid Ca₂GeS₄ from the Materials Project"]}}, "bader_charges": {"method": "Bader's partition of r²SCAN+rVV10's density in our DFT code, on VASP's structures and spins, in units of e. They are usually much smaller than formal charges.", "by_the_cell's_charge": {"0": {"guest": 1.52, "atom_that_it_replaces": 0.86, "nearest_neighbours": [{"element": "Ge", "count": 2, "mean_charge": 0.74, "in_the_perfect_crystal": 0.83}, {"element": "S", "count": 6, "mean_charge": -0.95, "in_the_perfect_crystal": -0.86}]}}}, "second_code": {"method": "Our DFT code repeated the stable states in r²SCAN+rVV10 as single points on VASP's structures and spins, with its own PAW files and its own energies of the elements. It then searched each for a lower electronic state, with the spin free and the atoms held. The structures, the band edges, any change in a larger supercell and any hydrogen-like estimate are taken from the first calculation, so those aren't checked.", "formation_energy_from_the_elements_in_mid_gap": {"VASP_eV": -3.79, "dft_eV": -3.8, "difference_as_percent": -0.3}, "search_by_charge": {"0": "It found no state more than 0.05 eV lower."}}}, "HSE06": {"method": {"name": "HSE06 supercell at one k-point, with the atoms relaxed from where r²SCAN+rVV10 left them after a search in PBEsol, and corrected for its size, with r²SCAN+rVV10's changes of energy in a larger supercell of 144 atoms at four k-points", "program": "Our DFT code, after the semilocal runs in VASP 6.6.1, with our own scripts for the search, the relaxations and the size correction", "known_error": "As it's run here, against 18 measured levels of s and p elements on a site (13 in Si or Ge), this method was 0.08 eV off on average, or 9% of the gap (36% at worst), and mostly too high, where guessing mid-gap is 32% off. That passed our mark. The tests of the method as it's run here weren't blind: the calculation, and our rules for which values count, were refined after results on those cases had been seen, though nothing was fitted to them."}, "values": {"host_band_gap_eV": 1.64, "stable_charges": [0], "transition_levels": []}}, "DD-RSH-CAM": {"method": {"name": "DD-RSH-CAM supercell at one k-point, with the atoms relaxed from where r²SCAN+rVV10 left them after a search in PBEsol, and corrected for its size, with r²SCAN+rVV10's changes of energy in a larger supercell of 144 atoms at four k-points", "program": "Our DFT code, after the semilocal runs in VASP 6.6.1, with our own scripts for the search, the relaxations and the size correction", "known_error": "As it's run here, against 16 measured levels of s and p elements on a site (13 in Si or Ge), this method was 0.10 eV off on average, or 10% of the gap (42% at worst), and mostly too high, where guessing mid-gap is 31% off. That passed our mark. It gave no value for 2 more. The tests of the method as it's run here weren't blind: the calculation, and our rules for which values count, were refined after results on those cases had been seen, though nothing was fitted to them."}, "values": {"host_band_gap_eV": 1.57, "stable_charges": [0], "transition_levels": []}}}, "agreement": "The functionals r²SCAN+rVV10, HSE06 and DD-RSH-CAM agree that this defect stays neutral, with no donor or acceptor level. These results aren't independent: the hybrids start from r²SCAN+rVV10's structures and spins, or from each other's, and try no other charge, and r²SCAN+rVV10 takes HSE06's band edges.", "formation_energy_from_the_elements_in_mid_gap": {"about": "The guest comes from its element at 0 K, and any atom that it replaces returns to its own, so no compound limits their chemical potentials. The Fermi level is in the middle of HSE06's gap, and each method has its own lowest charge there. The elements have r²SCAN's structures and magnetic orders in each method, but for weak moments and moves worth under 0.05 eV, and any change that r²SCAN found in a larger supercell is added in each. Unless it's noted otherwise, the r²SCAN and rev-vdW-DF2 values are VASP's, shifted by our DFT code's difference from it on single points in r²SCAN. The HSE06 value comes from the same code and supercells as its levels, with no dispersion forces. The rev-vdW-DF2 value comes from single points in VASP on r²SCAN's structures and spins, at each charge within 0.5 eV of the lowest in r²SCAN. HSE06's and rev-vdW-DF2's formation energies haven't been checked against measurements.", "r²SCAN+rVV10": {"program": "VASP, shifted towards our DFT code", "charge": 0, "energy_eV": -3.8}, "HSE06": {"program": "our DFT code", "charge": 0, "energy_eV": -3.59, "by_charge_with_fermi_level_at_valence_band_top_eV": {"0": -3.59}}, "rev-vdW-DF2": {"program": "VASP, shifted towards our DFT code", "charge": 0, "energy_eV": -3.21}, "agreement": {"on_the_sign": "they agree", "spread_eV": 0.59, "spread_as_percent_of_the_mean_size": 17}}, "explaining_quantities": {"about": "These are for the first supercell, and the charges that came out stable, except those whose energy is only an estimate. Each functional relaxes from the last one's structure, and stops once it's predicted to gain under 8 meV more (16 in r²SCAN, after its first step), so distances may be a few hundredths of an Å off its own minimum, or still the last one's. One k-point can split bonds that should be equal, by as much as 6% for a soft centre in a narrow gap, and so a splitting of that size doesn't show a real distortion. A guest's move off its site may be false too. Orbitals are Kohn–Sham ones at the supercell's one k-point, which misses the band edges, and count from that functional's own valence-band top with no correction for the cell's charge, so they aren't transition levels. The nearest atoms needn't all be bonded.", "host_band_edges_on_r²SCAN+rVV10's_structure_with_the_mean_potentials_aligned": {"r²SCAN+rVV10": {"valence_band_top_eV": 0.0, "conduction_band_bottom_eV": 1.24}, "HSE06": {"valence_band_top_eV": -0.19, "conduction_band_bottom_eV": 1.43}}, "host_static_permittivity_in_r²SCAN_principal_values": [16.8, 17.2, 20.9], "r²SCAN+rVV10": {"moments_and_shares": "within VASP's atomic spheres", "nearest_atoms_of_the_replaced_atom_Å": {"S": [2.44, 2.44, 2.45]}, "by_charge": {"0": {"nearest_atoms_Å": {"S": [2.79, 2.82, 2.82, 3.09, 3.09, 3.23], "Ge": [3.15, 3.17]}, "guest_off_its_site_Å": 0.42, "largest_move_of_a_host_atom_Å": 0.17, "the_cell's_moment_μB": 0, "highest_filled_orbital": {"eV": -0.23, "percent_on_the_guest": 0}, "lowest_empty_orbital": {"eV": 1.34, "percent_on_the_guest": 1}}}}, "HSE06": {"moments_and_shares": "Hirshfeld's and Voronoi's, in our DFT code", "nearest_atoms_of_the_replaced_atom_Å": {"S": [2.43, 2.44, 2.44]}, "by_charge": {"0": {"nearest_atoms_Å": {"S": [2.77, 2.8, 2.8, 3.11, 3.11, 3.23], "Ge": [3.19, 3.2]}, "guest_off_its_site_Å": 0.39, "largest_move_of_a_host_atom_Å": 0.18, "the_cell's_moment_μB": 0, "highest_filled_orbital": {"eV": -0.24, "percent_on_the_guest": 0}, "lowest_empty_orbital": {"eV": 1.73, "percent_on_the_guest": 1}}}}, "DD-RSH-CAM": {"moments_and_shares": "Hirshfeld's and Voronoi's, in our DFT code", "nearest_atoms_of_the_replaced_atom_Å": {"S": [2.44, 2.44, 2.45]}, "by_charge": {"0": {"nearest_atoms_Å": {"S": [2.77, 2.8, 2.8, 3.11, 3.11, 3.23], "Ge": [3.2, 3.2]}, "guest_off_its_site_Å": 0.38, "largest_move_of_a_host_atom_Å": 0.17, "the_cell's_moment_μB": 0, "highest_filled_orbital": {"eV": -0.24, "percent_on_the_guest": 0}, "lowest_empty_orbital": {"eV": 1.68, "percent_on_the_guest": 1}}}}}, "structure": {"host": {"relaxed_in": "r²SCAN+rVV10", "relaxed_by": "our DFT code", "cell": {"a": 5.773, "b": 5.773, "c": 11.269, "alpha": 101.96, "beta": 101.63, "gamma": 101.46}, "sites": [["Ge", "2i", 0.1141, 0.2519, 0.1172], ["Ge", "2i", 0.2436, 0.6238, 0.6297], ["Ge", "2i", 0.2426, 0.8629, 0.371], ["Ge", "2i", 0.3783, 0.2491, 0.8775], ["Se", "2i", 0.299, 0.2985, 0.3499], ["S", "2i", 0.1939, 0.2135, 0.657], ["S", "2i", 0.2077, 0.6946, 0.1495], ["S", "2i", 0.2966, 0.8087, 0.8512]], "starting_structure": "an ordered model of a disordered alloy, made by putting other elements into a structure from the Materials Project or the Crystallography Open Database and relaxing it with the learned potential PET-OMat"}, "defect_in_r²SCAN+rVV10": {"supercell_vectors_Å": [[2.353, -11.303, 0.0], [-11.546, -0.059, -0.001], [-3.515, 2.827, -10.665]], "the_16_nearest_atoms_from_the_guest_by_charge_Å": {"0": [["S", -0.24, 0.19, -2.77], ["S", 0.36, -2.75, -0.48], ["S", 2.76, 0.28, -0.49], ["S", -0.75, 2.93, -0.61], ["S", -3.02, 0.18, -0.64], ["Ge", -1.86, -0.88, 2.38], ["Ge", 0.49, 1.96, 2.44], ["S", 1.54, -1.28, 2.54], ["S", -1.91, 1.55, 2.72], ["Ge", -1.97, -3.13, -0.22], ["Ge", 2.68, 2.64, -0.22], ["Ge", -0.36, 2.56, -3.03], ["Ge", -2.57, -0.19, -3.05], ["Ge", -3.13, 2.58, -0.28], ["Ge", 3.14, -0.08, -2.82], ["Ge", 0.74, -3.06, -2.82]]}}}, "notes": {"on all the methods": ["Charges from +2 to −2 were calculated, in a supercell of 64 atoms whose images lie 11.5 Å apart. There, at one mean-value k-point, away from Γ, VASP relaxed 64 defect structures with PBEsol, and then, with r²SCAN+rVV10, the best at each charge that the defect held. A relaxation stops, often at its first step in the second functional, once it is predicted to gain under 4 meV more in the first or 8 meV in the second (16 after its first step), and that gain is counted. One that runs out of steps may have up to 50 meV left. The size correction (after Kumagai and Oba) uses a static permittivity of 17 to 21 by axis. Of the structures in PBEsol, 4 began from random distortions on the reported site, at a charge of 0. Where PBEsol left other forms near the best there, the lowest few were relaxed in r²SCAN+rVV10 too. That stage found no clearly lower state that is counted. Each of three sites of Ge had its own search through the charges. The numbers here are for the site Ge4, on which the defect costs least in r²SCAN+rVV10, to within 0.1 eV, in mid-gap. Of the four sites that Ge has, only three were calculated.", "The levels on the other sites are only for information, and are from r²SCAN+rVV10's energies in the first supercell, counted from HSE06's valence-band top. On Ge1 it costs 0.08 eV more in mid-gap, and has no level in the gap. On Ge3 it costs 0.11 eV more in mid-gap, and has no level in the gap.", "An electron that might trap itself beside it wasn't sought.", "Only the nearest neighbours are listed, so longer bonds may be left out.", "An element's sites are numbered in the order in which the structure lists them.", "Every value leaves out spin–orbit coupling, which in r²SCAN+rVV10 hardly changes the host's gap.", "The host was relaxed with its symmetry kept. On a coarser k-mesh that both codes took, VASP's gap with the supercell's PAW files differs from our DFT code's in HSE06 by +0.005 eV (+0.3%), and in DD-RSH-CAM by +0.045 eV (+2.9%). The conduction-band bottom is set by our DFT code's gap, so depths below it from VASP's cells would change by as much against VASP's own.", "DD-RSH-CAM's share of exact exchange comes from the electronic permittivity in r²SCAN, and wasn't made self-consistent. Fitted to the screening in the random-phase approximation on r²SCAN's bands, its inverse range is 1.26 Å⁻¹.", "The search can still miss a lower structure. In 91 settled defects of a random sample, twelve further random starting structures at each charge that they held lowered the least energy at some Fermi level by over 0.1 eV in 11, in r²SCAN's first supercell. The median of those falls was 0.4 eV (17% of the gap), and the largest 1.9 eV. Counting unstable charges too, 27 of 424 states fell by over 0.1 eV. This record's values include no such further random structures.", "To scale any error here, 0.1 eV is 6.2% of this crystal's gap in HSE06. The tests and other runs of ours that the methods' notes cite mostly used earlier builds of the programs."], "on r²SCAN+rVV10": ["Aligned by the mean electrostatic potential, HSE06's valence-band top lies 0.19 eV below r²SCAN+rVV10's, and its conduction-band bottom 0.19 eV above r²SCAN+rVV10's, whose gap is 1.24 eV with the supercell's settings. Unless it is said below, a deep level stays put while those edges move, so its depth changes by that edge's shift.", "With r²SCAN+rVV10, VASP also relaxed the states that are stable or nearly so in a larger supercell, of 144 atoms whose images lie 15.3 Å apart, and corrected them likewise. That changed their energies by +0.03 eV at 0. In that cell they and the perfect crystal were last relaxed with four k-points in place of one, which by itself changed their energies by up to 0.02 eV. The results include those changes, while the structures are the first cell's. Any other charge takes the change of the nearest one that was repeated. Counting from the valence-band top, the first cell alone gave no level in the gap.", "The defect is neutral at every Fermi level, with no level in the gap.", "At a charge of 0, it has 6 S at 2.79 to 3.23 Å and 2 Ge at 3.16 Å, where Ge had 4 S at 2.44 to 3.37 Å, and lies 0.4 Å off the site.", "These energies put the crystal 27 meV per atom above its competing phases of other formulas, which is within the functional's error, so it is taken as level with them, which narrows the chemical potentials' range or fixes them.", "With the Fermi level at the valence-band top, the formation energy is 1.93 eV at a charge of +2. By these runs that charge is never stable, and in a larger cell the defect may not keep it.", "The chemical potentials rest on energies at 0 K in r²SCAN+rVV10, by our DFT code, of the elements, the host and any competing phases, each relaxed within its symmetry and searched for lower magnetic states in small cells. Those phases were picked from lists of known and predicted crystals by earlier calculations and learned potentials' estimates, so one may have been missed. Unmeasured cells that seem to be only the host with a little of the guest weren't counted."], "on HSE06": ["Our DFT code then relaxed the perfect cell and two of the defect's structures in HSE06, on the same lattice but without dispersion forces. The perfect cell's atoms moved by up to 0.02 Å, which gained 0.02 eV, and the defect's structures were given the same moves beforehand. The valence-band top and the gap of 1.64 eV are HSE06's by our DFT code for the crystal's own cell, whose atoms were relaxed likewise, but on a k-mesh and with its symmetry kept. That widened the gap by 0.02 eV.", "At each structure's end our DFT code searched for a lower electronic state, with the net spin free. The atoms were held in that search, so it can miss a state that is lower only once they have moved. For the states that count it found none more than 0.03 eV lower.", "With r²SCAN+rVV10, VASP also relaxed the states that are stable or nearly so in a larger supercell, of 144 atoms whose images lie 15.3 Å apart, and corrected them likewise. That changed their energies by +0.03 eV at 0. In that cell they and the perfect crystal were last relaxed with four k-points in place of one, which by itself changed their energies by up to 0.02 eV. HSE06 wasn't run in that cell, and its energies at those charges are given the same changes. Any other charge takes the change of the nearest one that was repeated.", "The defect is neutral at every Fermi level, with no level found in the gap. No positive state was found to be stable in the gap. No negative state was found to be stable in the gap.", "Counting from the valence-band top, the study from r²SCAN+rVV10's energies, in HSE06's gap of 1.62 eV on r²SCAN's structure, has no level in the gap.", "At a charge of 0, it has 6 S at 2.77 to 3.23 Å and 2 Ge at 3.20 Å, where Ge had 4 S at 2.43 to 3.37 Å and 1 Ge at 3.37 Å, and lies 0.4 Å off the site.", "The defect's own relaxation in HSE06 gained 0.02 eV at +2 and 0.01 eV at 0."], "on DD-RSH-CAM": ["Our DFT code then relaxed the perfect cell and two of the defect's structures in DD-RSH-CAM, on the same lattice but without dispersion forces. The perfect cell's atoms moved by up to 0.01 Å, which gained 0.01 eV, and the defect's structures were given the same moves beforehand. The valence-band top and the gap of 1.57 eV are DD-RSH-CAM's by our DFT code for the crystal's own cell, whose atoms were relaxed likewise, but on a k-mesh and with its symmetry kept. That widened the gap by 0.01 eV. DD-RSH-CAM's share of exact exchange falls from 100% at short range to 9% at long range, which is the inverse of the crystal's electronic permittivity, and is half way between at 0.4 Å.", "At each structure's end our DFT code searched for a lower electronic state, with the net spin free. The atoms were held in that search, so it can miss a state that is lower only once they have moved. For the states that count it found none more than 0.03 eV lower.", "With r²SCAN+rVV10, VASP also relaxed the states that are stable or nearly so in a larger supercell, of 144 atoms whose images lie 15.3 Å apart, and corrected them likewise. That changed their energies by +0.03 eV at 0. In that cell they and the perfect crystal were last relaxed with four k-points in place of one, which by itself changed their energies by up to 0.02 eV. DD-RSH-CAM wasn't run in that cell, and its energies at those charges are given the same changes. Any other charge takes the change of the nearest one that was repeated.", "The defect is neutral at every Fermi level, with no level found in the gap. No positive state was found to be stable in the gap. No negative state was found to be stable in the gap.", "Counting from the valence-band top, the study from r²SCAN+rVV10's energies, in HSE06's gap of 1.6 eV, has no level in the gap.", "At a charge of 0, it has 6 S at 2.77 to 3.23 Å and 2 Ge at 3.20 Å, where Ge had 4 S at 2.43 to 3.37 Å and 2 Ge at 3.36 to 3.39 Å, and lies 0.4 Å off the site.", "The defect's own relaxation in DD-RSH-CAM gained 0.02 eV at +2 and 0.01 eV at 0."]}, "run_times": ["HSE06 single point, with a search for lower states, in our DFT code (64 atoms): 176 s on 8 vCPUs (AMD EPYC).", "HSE06 relaxation, with a search for lower states, in our DFT code, 3 runs (64 atoms): 109 to 777 s each on 8 vCPUs (AMD EPYC, Intel Xeon).", "HSE06 band edges of the host in our DFT code, 2 runs (16 atoms): 18 to 26 s each on 16 vCPUs (AMD EPYC).", "HSE06 relaxation of the host's own cell in our DFT code (16 atoms): 64 s on 8 vCPUs (Intel Xeon).", "DD-RSH-CAM single point, with a search for lower states, in our DFT code (64 atoms): 337 s on 8 vCPUs (AMD EPYC).", "DD-RSH-CAM relaxation, with a search for lower states, in our DFT code, 3 runs (64 atoms): 144 to 791 s each on 8 vCPUs (AMD EPYC, Intel Xeon).", "DD-RSH-CAM band edges of the host in our DFT code, 2 runs (16 atoms): 22 to 32 s each on 16 vCPUs (AMD EPYC).", "DD-RSH-CAM relaxation of the host's own cell in our DFT code (16 atoms): 215 s on 8 vCPUs (Intel Xeon).", "HSE06 single point of a reference in our DFT code, 2 runs (1 to 2 atoms): 12 to 16 s each on 8 vCPUs (AMD EPYC).", "r²SCAN+rVV10 single point, with a search for lower states, in our DFT code, 2 runs (64 atoms): 76 to 96 s each on 8 vCPUs (AMD EPYC, Intel Xeon).", "r²SCAN+rVV10 single point of a reference in our DFT code, 2 runs (1 to 2 atoms): 3 to 4 s each on 8 vCPUs (AMD EPYC)."]}